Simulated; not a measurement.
{"molecule": "HfCl4(PMe3)", "what": "How tetrachloro(trimethylphosphine)hafnium ionises, takes up an electron and breaks into ions, in the gas", "formula": "C3H9Cl4HfP", "ligands": {"PMe3": "trimethylphosphine"}, "about": "Each species is calculated as one molecule in vacuum, in its lowest form found. Molecules are chosen to fill series, and some have never been made.", "series": ["The ions of MCl4(PMe3), in the gas", "The ions of Hf(PMe3)X4, in the gas", "The ions of HfCl4L (L neutral), in the gas", "Ions by the loss of Cl from MCl4(PMe3), in the gas", "Ions by the loss of X from Hf(PMe3)X4, in the gas", "Ions by the loss of Cl from HfCl4L (L neutral), in the gas", "Ions by the loss of PMe3 from MCl4(PMe3), in the gas", "Ions by the loss of PMe3 from Hf(PMe3)X4, in the gas", "Ions by the loss of L from HfCl4L (L neutral), in the gas"], "method": {"program": "PySCF 2.15.1, with density fitting. Our own code converges most of its orbitals, by direct minimisation, moves the atoms, and does some of its sums in a faster order.", "structures": "Relaxed in ωB97X-D3(BJ) and def2-TZVP (def2-SVP on C and H past 12 atoms), with core potentials beyond Kr, and with diffuse s and p functions for an anion. Differences of its forces gave the harmonic vibrations. Hirshfeld's charges and spins rest on spherical, spin-restricted Hartree–Fock atoms in their ground configurations, with fractional fillings.", "search": "A neutral's shapes, conformers and spins were searched with the learned potential OrbMol-v2, and then with DFT. Each ion was relaxed in its likely spins, first in def2-SVP, from the neutral's structure, from forms that the potential proposed and, with up to 8 atoms, from stretched and bent ones. It's the lowest form that any start reached, even if its bonds changed. Other isomers weren't searched for, and may lie lower. For HfCl4(PMe3)⁺, a low form with other bonds that the search had passed over was then tried in ωB97M-V. Whatever its spin, such a further form is given only if, with the shared terms, it's over 0.05 eV below the first in ωB97M-V, and below it in another functional too.", "energies": "Differences of single points on those structures, with all electrons and scalar relativity (X2C), in x2c-TZVPPall with diffuse s, p and d functions (on H, x2c-TZVPall with a diffuse s). Each electronic state is the lowest found in ωB97X-D3(BJ), and the other methods start from it. Open shells are unrestricted, and so is a singlet where that was found to lower it. The main method is ωB97M-V, whose VV10 term is added after convergence, and B2GP-PLYP is a double hybrid. Each species has the spin that is lowest in ωB97M-V, unless all three other functionals put another lower. PBE0, and r²SCAN more so, tend to spread a hole or an extra electron too widely, which makes such ions too stable. An anion counts only if it holds its electron, in ωB97M-V and at its own structure, since the energy of one that doesn't depends on the basis.", "shared_terms": "Every method's value includes the same spin–orbit shift, from two-component X2C with Boettger's screening, in a split-valence basis, with 30% exact and 70% non-collinear Slater exchange, whose spin part is scaled where a transition metal's spin would otherwise change. In tests that scaling itself lowered a state by up to 0.14 eV (2% of an ionisation energy), and which states had it isn't recorded. The shift can also miss much of a degenerate level's lowering, which matters most in small radicals of heavy metals. Adiabatic values and thresholds are for 0 K, with the same unscaled zero-point energies. Vertical ones have none. An affinity is positive where the anion lies below the neutral.", "neutrals_whose_search_was_refined_in_PBE0-D3(BJ)_in_dft": ["HfCl4(PMe3)", "HfCl4", "PMe3"]}, "checks_against_measurements": ["On 24 measured vertical ionisation energies of transition metals' compounds (d⁰ and d¹⁰ halides and oxides, metallocenes and two carbonyls), ωB97M-V is off by a mean of 0.22 eV (2.3%), which passes the limit of 5% that was set beforehand, as do its trends. It had no case like this one, so this counts as unchecked.", "On 23 measured adiabatic ionisation energies of transition metals' compounds (small oxides, carbonyls, Cp compounds and three monofluorides), ωB97M-V is off by a mean of 0.22 eV (2.9%), which passes the limit of 5% that was set beforehand, as do its trends. It had no case like this one, so this counts as unchecked.", "On 36 measured adiabatic electron affinities of transition metals' compounds (mostly oxides and carbonyls, with only two halides), ωB97M-V is off by a mean of 0.20 eV (9.8%), which passes the limit of 12% that was set beforehand, as do its trends. It had no case like this one, so this counts as unchecked.", "On 14 measured vertical detachment energies (two thirds of them of metal halides' closed-shell anions), ωB97M-V is off by a mean of 0.13 eV (2.7%), but that is too few to judge. It gave no value for 1 more. Its mean signed error is -2.0%, and its largest is 0.22 eV. Its differences between related molecules are 17% off, and 5 of the 5 that are clearly not zero have the right sign. The other methods' mean errors are PBE0-D3(BJ) 11.1% on 14, r²SCAN-D4 15.0% on 14, B2GP-PLYP-D3(BJ) 5.4% on 14, CCSD(T) 1.2% on 14.", "On 16 measured thresholds of dissociative ionisation (of halomethanes, three hydrides and three carbonyls), ωB97M-V is off by a mean of 0.25 eV (2.1%), which passes the limit of 3% that was set beforehand, as do its trends. It had no case like this one, so this counts as unchecked.", "Vertical affinities and the other thresholds have no check of their own."], "check_of_the_search": "120 of these molecules, of up to 25 atoms, were drawn at random and calculated again from other starts, with twice the search. Of 63 main-group ones, 59 kept their ionisation energies and adiabatic affinity within 0.05 eV (about 0.5% of an ionisation energy), and in 1 a value changed by over 0.2 eV or only one search found the ion. Of 57 with a transition metal, 54 kept their ionisation energies and adiabatic affinity within 0.05 eV (about 0.5% of an ionisation energy), and in none a value changed by over 0.2 eV or only one search found the ion.", "check_in_a_second_code": "Psi4 1.11 repeated ωB97M-V's single points for 56 small molecules drawn at random, from its own first guess and with no search for the electronic state. Of 99 adiabatic ionisation energies and affinities, 88 agree within 0.02 eV (about 0.2% of an ionisation energy, or 1% of an affinity), and 9 differ by over 0.1 eV. In 8 of those Psi4's total energies are the higher, as they would be if it stopped in a higher state. The median difference is 0.3 meV. ", "doubts": ["Some of these results are doubtful; see the notes after them."], "ionisation": {"vertical_ionisation_energy": {"eV": {"ωB97M-V": 9.51, "PBE0-D3(BJ)": 9.2, "r²SCAN-D4": 8.98, "B2GP-PLYP-D3(BJ)": 9.41}, "agreement": "They agree on its sign, and span 0.53 eV (6% of ωB97M-V's).", "of_which_eV": {"spin–orbit": 0.0}}, "adiabatic_ionisation_energy": {"eV": {"ωB97M-V": 8.47, "PBE0-D3(BJ)": 8.31, "r²SCAN-D4": 8.2, "B2GP-PLYP-D3(BJ)": 8.48}, "agreement": "They agree on its sign, and span 0.28 eV (3% of ωB97M-V's).", "of_which_eV": {"zero-point": -0.03, "spin–orbit": -0.01}}, "the_ion's_relaxation_from_the_neutral's_structure_in_ωB97M-V_eV": -0.99, "the_orbital_that_is_emptied_in_ωB97M-V": {"percent_on": {"P 3p": 40, "Cl 3p": 32, "C 2p": 8, "P 3s": 6, "H 1s": 6, "Hf 5d": 4}, "rms_radius_Å": 2.4, "without_that_electron_it_is_a": "doublet"}}, "attachment": {"vertical_electron_affinity": {"eV": {"ωB97M-V": 0.46, "PBE0-D3(BJ)": 0.42, "r²SCAN-D4": 0.42, "B2GP-PLYP-D3(BJ)": 0.28}, "agreement": "They agree on its sign, and span 0.18 eV (39% of ωB97M-V's).", "of_which_eV": {"spin–orbit": 0.06}}, "adiabatic_electron_affinity": {"eV": {"ωB97M-V": 0.88, "PBE0-D3(BJ)": 0.81, "r²SCAN-D4": 0.81, "B2GP-PLYP-D3(BJ)": 0.74}, "agreement": "They agree on its sign, and span 0.14 eV (16% of ωB97M-V's).", "of_which_eV": {"zero-point": 0.03, "spin–orbit": 0.0}}, "anion's_vertical_detachment_energy": {"eV": {"ωB97M-V": 1.55, "PBE0-D3(BJ)": 1.5, "r²SCAN-D4": 1.5, "B2GP-PLYP-D3(BJ)": 1.42}, "agreement": "They agree on its sign, and span 0.13 eV (8% of ωB97M-V's).", "of_which_eV": {"spin–orbit": 0.01}}, "the_ion's_relaxation_from_the_neutral's_structure_in_ωB97M-V_eV": -0.45, "the_extra_electron's_orbital_in_the_relaxed_anion_in_ωB97M-V": {"percent_on": {"Hf 5d": 63, "Cl 3p": 11, "Hf 6s": 8, "beyond the free atoms' filled and partly filled shells": 12}, "rms_radius_Å": 1.9, "without_that_electron_it_is_a": "singlet"}}, "breaking": {"a_threshold_is": "The least energy that an electron has to bring, for two parts at rest in their lowest forms. An ion can appear later than that, since no barrier or rate of breaking is calculated, and attachment happens only at the molecule's resonances, which aren't calculated either. A negative threshold means that the step gives out energy. To break a bond into neutrals or an ion pair, an electron usually has to excite the molecule first, which can take several eV more than the energy given. Only the breaks that are listed were calculated, and another, such as one within a ligand or the loss of H2 or HX, may need less.", "breaks": [{"parts": [{"species": "HfCl3(PMe3)", "name": "trichloro(trimethylphosphine)hafnium", "spins": {"HfCl3(PMe3)": "doublet", "HfCl3(PMe3)⁺": "singlet", "HfCl3(PMe3)⁻": "singlet"}, "in_ωB97M-V_eV": {"adiabatic ionisation energy": 5.54, "adiabatic electron affinity": 0.68}}, {"species": "Cl", "name": "chlorine atom", "spins": {"Cl": "doublet", "Cl⁺": "triplet", "Cl⁻": "singlet"}, "in_ωB97M-V_eV": {"adiabatic ionisation energy": 12.99, "adiabatic electron affinity": 3.59}}], "thresholds": [{"bond dissociation energy at 0 K": "HfCl4(PMe3) → HfCl3(PMe3) + Cl", "eV": {"ωB97M-V": 5.09, "PBE0-D3(BJ)": 5.02, "r²SCAN-D4": 5.06, "B2GP-PLYP-D3(BJ)": 5.15}, "agreement": "They agree on its sign, and span 0.13 eV (3% of ωB97M-V's).", "of_which_eV": {"zero-point": -0.05, "spin–orbit": -0.05}}, {"dissociative ionisation": "e⁻ + HfCl4(PMe3) → HfCl3(PMe3)⁺ + Cl + 2 e⁻", "eV": {"ωB97M-V": 10.62, "PBE0-D3(BJ)": 10.5, "r²SCAN-D4": 10.55, "B2GP-PLYP-D3(BJ)": 10.58}, "agreement": "They agree on its sign, and span 0.12 eV (1% of ωB97M-V's).", "of_which_eV": {"zero-point": -0.04, "spin–orbit": -0.06}, "dissociation_energy_of_HfCl4(PMe3)⁺_into_these_in_ωB97M-V_eV": 2.15}, {"dissociative ionisation": "e⁻ + HfCl4(PMe3) → HfCl3(PMe3) + Cl⁺ + 2 e⁻", "eV": {"ωB97M-V": 18.07, "PBE0-D3(BJ)": 17.99, "r²SCAN-D4": 18.08, "B2GP-PLYP-D3(BJ)": 18.04}, "agreement": "They agree on its sign, and span 0.09 eV (0% of ωB97M-V's).", "of_which_eV": {"zero-point": -0.05, "spin–orbit": -0.02}, "dissociation_energy_of_HfCl4(PMe3)⁺_into_these_in_ωB97M-V_eV": 9.6}, {"dissociative attachment": "e⁻ + HfCl4(PMe3) → HfCl3(PMe3)⁻ + Cl", "eV": {"ωB97M-V": 4.4, "PBE0-D3(BJ)": 4.43, "r²SCAN-D4": 4.51, "B2GP-PLYP-D3(BJ)": 4.45}, "agreement": "They agree on its sign, and span 0.11 eV (2% of ωB97M-V's).", "of_which_eV": {"zero-point": -0.08, "spin–orbit": -0.05}, "dissociation_energy_of_HfCl4(PMe3)⁻_into_these_in_ωB97M-V_eV": 5.28}, {"dissociative attachment": "e⁻ + HfCl4(PMe3) → HfCl3(PMe3) + Cl⁻", "eV": {"ωB97M-V": 1.5, "PBE0-D3(BJ)": 1.5, "r²SCAN-D4": 1.49, "B2GP-PLYP-D3(BJ)": 1.65}, "agreement": "They agree on its sign, and span 0.16 eV (11% of ωB97M-V's).", "of_which_eV": {"zero-point": -0.05, "spin–orbit": -0.01}, "dissociation_energy_of_HfCl4(PMe3)⁻_into_these_in_ωB97M-V_eV": 2.38}, {"ion pair": "e⁻ + HfCl4(PMe3) → HfCl3(PMe3)⁺ + Cl⁻ + e⁻", "eV": {"ωB97M-V": 7.04, "PBE0-D3(BJ)": 6.98, "r²SCAN-D4": 6.98, "B2GP-PLYP-D3(BJ)": 7.08}, "agreement": "They agree on its sign, and span 0.10 eV (1% of ωB97M-V's).", "of_which_eV": {"zero-point": -0.04, "spin–orbit": -0.02}}]}, {"parts": [{"species": "HfCl4", "name": "hafnium tetrachloride", "spins": {"HfCl4": "singlet", "HfCl4⁺": "doublet", "HfCl4⁻": "doublet"}, "in_ωB97M-V_eV": {"adiabatic ionisation energy": 11.42, "adiabatic electron affinity": 1.18}}, {"species": "PMe3", "name": "trimethylphosphine", "spins": {"PMe3": "singlet", "PMe3⁺": "doublet"}, "in_ωB97M-V_eV": {"adiabatic ionisation energy": 7.79}, "notes": ["No form of PMe3⁻ was found that holds its electron and lies less than 1 eV above PMe3, in ωB97X-D3(BJ) and without zero-point energy."]}], "thresholds": [{"bond dissociation energy at 0 K": "HfCl4(PMe3) → HfCl4 + PMe3", "eV": {"ωB97M-V": 1.05, "PBE0-D3(BJ)": 1.13, "r²SCAN-D4": 1.04, "B2GP-PLYP-D3(BJ)": 1.2}, "agreement": "They agree on its sign, and span 0.16 eV (15% of ωB97M-V's).", "of_which_eV": {"zero-point": -0.06, "spin–orbit": 0.0}}, {"dissociative ionisation": "e⁻ + HfCl4(PMe3) → HfCl4⁺ + PMe3 + 2 e⁻", "eV": {"ωB97M-V": 12.46, "PBE0-D3(BJ)": 12.36, "r²SCAN-D4": 12.24, "B2GP-PLYP-D3(BJ)": 12.62}, "agreement": "They agree on its sign, and span 0.38 eV (3% of ωB97M-V's).", "of_which_eV": {"zero-point": -0.06, "spin–orbit": 0.0}, "dissociation_energy_of_HfCl4(PMe3)⁺_into_these_in_ωB97M-V_eV": 3.99}, {"dissociative ionisation": "e⁻ + HfCl4(PMe3) → HfCl4 + PMe3⁺ + 2 e⁻", "eV": {"ωB97M-V": 8.84, "PBE0-D3(BJ)": 8.71, "r²SCAN-D4": 8.55, "B2GP-PLYP-D3(BJ)": 8.88}, "agreement": "They agree on its sign, and span 0.33 eV (4% of ωB97M-V's).", "of_which_eV": {"zero-point": -0.07, "spin–orbit": 0.0}, "dissociation_energy_of_HfCl4(PMe3)⁺_into_these_in_ωB97M-V_eV": 0.36}, {"dissociative attachment": "e⁻ + HfCl4(PMe3) → HfCl4⁻ + PMe3", "eV": {"ωB97M-V": -0.13, "PBE0-D3(BJ)": 0.01, "r²SCAN-D4": -0.08, "B2GP-PLYP-D3(BJ)": 0.13}, "agreement": "They disagree on its sign, and span 0.26 eV (200% of ωB97M-V's).", "of_which_eV": {"zero-point": -0.08, "spin–orbit": 0.02}, "dissociation_energy_of_HfCl4(PMe3)⁻_into_these_in_ωB97M-V_eV": 0.75}, {"ion pair": "e⁻ + HfCl4(PMe3) → HfCl4⁻ + PMe3⁺ + e⁻", "eV": {"ωB97M-V": 7.66, "PBE0-D3(BJ)": 7.58, "r²SCAN-D4": 7.43, "B2GP-PLYP-D3(BJ)": 7.81}, "agreement": "They agree on its sign, and span 0.38 eV (5% of ωB97M-V's).", "of_which_eV": {"zero-point": -0.1, "spin–orbit": 0.02}}]}], "notes": ["In ωB97M-V the lowest dissociative ionisation here is e⁻ + HfCl4(PMe3) → HfCl4 + PMe3⁺ + 2 e⁻, at 8.84 eV. It's the lowest in the other methods too.", "In ωB97M-V the lowest dissociative attachment here is e⁻ + HfCl4(PMe3) → HfCl4⁻ + PMe3, at -0.13 eV. It's the lowest in the other methods too."]}, "structures": [{"species": "HfCl4(PMe3)", "spin": "singlet", "in_ωB97X-D3(BJ)": {"parts": [{"part": "Hf", "count": 1, "Hirshfeld_charge_e": 0.54}, {"part": "Cl", "count": 1, "distances_Å": {"Hf–Cl": 2.358}, "Hirshfeld_charge_e": -0.23}, {"part": "Cl", "count": 3, "distances_Å": {"Hf–Cl": 2.358}, "Hirshfeld_charge_e": -0.2}, {"part": "PMe3", "count": 1, "distances_Å": {"Hf–P": 2.73}, "Hirshfeld_charge_e": 0.28}], "angles_degrees": {"Cl–Hf–Cl": [99, 117, 118], "Cl–Hf–P": [81, 180]}, "zero_point_energy_eV": 3.279, "atoms_Å": "Hf 0.000 0.000 0.000; Cl -1.111 -1.081 1.777; Cl 1.678 -1.603 -0.418; Cl -1.782 0.134 -1.536; Cl 0.636 1.988 1.095; C 1.309 0.272 -3.602; P 1.294 1.233 -2.063; C 3.041 1.593 -1.734; C 0.581 2.834 -2.533; H 1.839 0.810 -4.403; H 1.805 -0.692 -3.417; H 0.273 0.077 -3.913; H 3.113 2.246 -0.852; H 3.566 0.652 -1.514; H 3.516 2.086 -2.595; H 0.609 3.508 -1.665; H -0.469 2.687 -2.825; H 1.135 3.288 -3.368"}}, {"species": "HfCl4(PMe3)⁺", "spin": "doublet", "⟨S²⟩_in_ωB97M-V": 0.75, "starts_relaxed": {"by the learned potential": 22, "by DFT": 3}, "in_ωB97X-D3(BJ)": {"parts": [{"part": "Hf", "count": 1, "Hirshfeld_charge_e": 0.65, "Hirshfeld_spin": 0.03}, {"part": "Cl", "count": 1, "distances_Å": {"Hf–Cl": 2.289}, "Hirshfeld_charge_e": -0.1, "Hirshfeld_spin": 0.0}, {"part": "Cl", "count": 3, "distances_Å": {"Hf–Cl": 2.328}, "Hirshfeld_charge_e": -0.12, "Hirshfeld_spin": 0.05}, {"part": "PMe3", "count": 1, "distances_Å": {"Hf–P": 3.358}, "Hirshfeld_charge_e": 0.83, "Hirshfeld_spin": 0.82}], "angles_degrees": {"Cl–Hf–Cl": [107, 108, 111], "Cl–Hf–P": [68, 69, 180]}, "zero_point_energy_eV": 3.246, "atoms_Å": "Hf 0.000 0.000 0.000; Cl -0.564 -0.879 2.037; Cl 1.679 -1.243 -1.027; Cl -1.830 0.042 -1.438; Cl 0.779 2.183 0.212; C 0.516 0.021 -4.215; P 0.833 1.284 -2.989; C 2.567 1.715 -2.922; C -0.191 2.727 -3.254; H 0.781 0.426 -5.207; H 1.129 -0.865 -4.003; H -0.548 -0.251 -4.201; H 2.735 2.459 -2.132; H 3.165 0.816 -2.720; H 2.857 2.140 -3.898; H -0.003 3.465 -2.463; H -1.250 2.437 -3.248; H 0.069 3.161 -4.235"}}, {"species": "HfCl4(PMe3)⁻", "spin": "doublet", "⟨S²⟩_in_ωB97M-V": 0.75, "starts_relaxed": {"by the learned potential": 22, "by DFT": 3}, "in_ωB97X-D3(BJ)": {"parts": [{"part": "Hf", "count": 1, "Hirshfeld_charge_e": 0.29, "Hirshfeld_spin": 0.72}, {"part": "Cl", "count": 1, "distances_Å": {"Hf–Cl": 2.479}, "Hirshfeld_charge_e": -0.34, "Hirshfeld_spin": 0.08}, {"part": "Cl", "count": 2, "distances_Å": {"Hf–Cl": 2.458}, "Hirshfeld_charge_e": -0.32, "Hirshfeld_spin": 0.03}, {"part": "Cl", "count": 1, "distances_Å": {"Hf–Cl": 2.439}, "Hirshfeld_charge_e": -0.35, "Hirshfeld_spin": 0.02}, {"part": "PMe3", "count": 1, "distances_Å": {"Hf–P": 2.661}, "Hirshfeld_charge_e": 0.04, "Hirshfeld_spin": 0.12}], "angles_degrees": {"Cl–Hf–Cl": [93, 94, 98, 100, 122, 152], "Cl–Hf–P": [79, 80, 83, 158]}, "zero_point_energy_eV": 3.247, "atoms_Å": "Hf 0.000 0.000 0.000; Cl 1.605 1.870 -0.271; Cl -2.032 1.057 -0.894; Cl 1.219 -1.274 1.703; Cl -0.108 -1.865 -1.567; C 0.629 1.732 3.344; P -0.667 1.521 2.079; C -2.102 0.978 3.069; C -1.103 3.249 1.691; H 0.306 2.412 4.149; H 1.523 2.136 2.847; H 0.888 0.748 3.757; H -1.893 -0.026 3.467; H -2.323 1.668 3.900; H -2.974 0.908 2.402; H -0.250 3.703 1.165; H -1.338 3.825 2.601; H -1.964 3.250 1.008"}}], "notes_on_the_results": {"doubts": ["The methods disagree on the spin of HfCl3(PMe3)⁻: the triplet is lower in PBE0-D3(BJ) and r²SCAN-D4, by up to 0.17 eV. The relaxed HfCl3(PMe3)⁻ is taken as the singlet in every method."]}, "run_times": ["ωB97X-D3(BJ) relaxations of a neutral species, with its vibrations, and its single points in four functionals and with spin–orbit coupling, and its ions at that structure, its Hartree–Fock orbitals and its dipole in small fields, in PySCF (18 atoms): 1,154 s on 16 vCPUs (Intel Xeon).", "search over the ions' shapes, conformers and spins, with the learned potential OrbMol-v2, 4 runs (5 to 18 atoms): 21 to 80 s each on 4 vCPUs (AMD EPYC).", "ωB97X-D3(BJ) relaxations of a cation, with its vibrations, and its single points in four functionals and with spin–orbit coupling, in PySCF (18 atoms): 1,887 s on 16 vCPUs (AMD EPYC).", "ωB97X-D3(BJ) relaxations of an anion, with its vibrations, and its single points in four functionals and with spin–orbit coupling, in PySCF (18 atoms): 1,744 s on 16 vCPUs (AMD EPYC).", "ωB97X-D3(BJ) relaxations of a cation, with its vibrations, and its single points in four functionals and with spin–orbit coupling, in PySCF, 3 runs (5 to 18 atoms): 657 to 1,368 s each on 8 vCPUs (AMD EPYC).", "search over shapes, conformers and spins, with the learned potential OrbMol-v2 (17 atoms): 60 s on 4 vCPUs (AMD EPYC).", "ωB97X-D3(BJ) relaxations of a neutral species, with its vibrations, and its single points in four functionals and with spin–orbit coupling, and its ions at that structure, its Hartree–Fock orbitals and its dipole in small fields, in PySCF, 2 runs (5 to 17 atoms): 891 to 2,644 s each on 8 vCPUs (AMD EPYC).", "ωB97X-D3(BJ) relaxations of an anion, with its vibrations, and its single points in four functionals and with spin–orbit coupling, in PySCF, 2 runs (5 to 17 atoms): 615 to 3,750 s each on 8 vCPUs (AMD EPYC, Intel Xeon).", "ωB97X-D3(BJ) relaxations of a neutral species, with its vibrations, and its single points in four functionals and with spin–orbit coupling, and its ions at that structure, its Hartree–Fock orbitals and its dipole in small fields, in PySCF, 2 runs (1 to 13 atoms): 20 to 248 s each on 4 vCPUs (AMD EPYC).", "ωB97X-D3(BJ) relaxations of a cation, with its vibrations, and its single points in four functionals and with spin–orbit coupling, in PySCF, 2 runs (1 to 13 atoms): 14 to 298 s each on 4 vCPUs (AMD EPYC).", "ωB97X-D3(BJ) relaxations of an anion, with its vibrations, and its single points in four functionals and with spin–orbit coupling, in PySCF (1 atoms): 13 s on 4 vCPUs (AMD EPYC).", "ωB97X-D3(BJ) relaxations of an anion, in PySCF (13 atoms): 48 s on 4 vCPUs (AMD EPYC)."]}